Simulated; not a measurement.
{"material": "amorphous SiO₂/largely crystalline HfO₂ with an oxide layer of 50% Nd and 50% U, at 3.6×10¹⁴ cations/cm²", "family": "thinner and thicker dipole layers between amorphous silica and largely crystalline hafnia", "design": {"dopant": "U", "codopant": "Nd", "share": 50, "cations": 4}, "added_cations_1e14_per_cm2": {"Nd": 1.81, "U": 1.81}, "method": "Learned potentials made this structure. NEP89 quenched the two films, and PET-MAD relaxed them, and then, with every mass set to 25 u, melted the middle of the stack at 5000 K, held it at 3200 K for 4.5 ps, cooled it to 1400 K in 9 ps and then to 100 K, and relaxed it. r²SCAN in our DFT code at 500 eV (PAW, Γ point, dipole correction) then relaxed it for up to 12 steps, towards 0.12 eV/Å. Atoms tagged 0 stayed where the potentials put them, and those tagged 2 moved as one body. The undoped stacks' and crystalline oxides' values were calculated beforehand in our DFT code, with the same PAW files. A threshold shift is the vacuum step of a blank, which is the same stack with a layer of HfO₂, less this stack's. The learned potential is poor for open 4f shells, so it melted La in place of Nd, and only the DFT relaxation tells the two apart. There Nd is trivalent, with its 4f electrons held in the core, so their levels are left out of the gap. The blank's layer has as many cations as this one. What HSE06 adds to the blank is taken from a blank with eight. No cell was tested for whether bonds still join the silica to the hafnia.", "check_against_measurements": "At this dose the method failed its check. With La, Al and Y, mean shifts from the blank were 0.165 V off, where predicting no shift gives 0.166, though the three came out in the measured order. From the stack with no layer, which wasn't the check's zero, they were 0.05 V off. The measured values were interpolated or scaled from other doses, and the other elements and quantities are unchecked at this one. No measured shift was compared for Nd. No measured shift was compared for U.", "limits": "There is no silicon channel, gate metal or fixed charge, and the layer was put at the interface by hand. The potentials have no explicit long-range electrostatics. PET-MAD's energies favour large dipoles more than r²SCAN's do, so it probably exaggerates differences between layers. The slab's free faces can set its gap. The melt's height is fixed by an assumed volume for each oxide, which the added thickness mostly repeats.", "note": "This is one small glass. Its step scatters from glass to glass by 0.6 to 1.2 V, depending on the layer, so only the mean of many is a prediction. A state's shares are as our DFT code divides it among the atoms, and another division would give other shares.", "caution": "Some of these results are doubtful; see the notes after them.", "zero_of_the_shifts": "The blank only adds HfO₂ to HfO₂, which should shift nothing, yet its vacuum step lies 0.21 ± 0.05 V from that of the stack with no layer, for an unknown cause. So the zero of these shifts is unsure by about that much, and those from the blank were mostly more negative than the measured ones.", "threshold_shift_of_all_cells_V": {"mean": -0.228, "standard_error": 0.063, "cells": 125, "mean_from_the_stack_with_no_layer": -0.016}, "r2SCAN": {"vacuum_step_hafnia_less_silica_eV": -0.482, "slab_gap_eV": 1.728, "highest_filled_state_shares": {"O": 0.95, "Si": 0.0, "Hf": 0.03, "U": 0.0, "Nd": 0.02}, "lowest_empty_state_shares": {"O": 0.14, "Si": 0.01, "Hf": 0.0, "U": 0.85, "Nd": 0.0}, "threshold_shift_V": -1.4, "largest_force_left_eV_per_angstrom": 0.098, "dopants": {"Nd": {"effective_coordination_number": 4.37, "oxygen_bond_angstrom": 2.338, "share_of_its_oxygens_on_Si": 0.1, "share_of_its_oxygens_on_Hf": 0.8}, "U": {"effective_coordination_number": 4.52, "oxygen_bond_angstrom": 2.018, "share_of_its_oxygens_on_Si": 0.4, "share_of_its_oxygens_on_Hf": 0.4}}, "Si_O_Si_bridges": 45, "oxygens_on_one_Si": 6, "O_O_bonds": 0}, "structure_from_the_learned_potentials": {"cell_angstrom": [10.5, 10.5, 28.0], "elements": "O O Si O O O O Si O O O Si O O O Si O Si Si O O O O O O O Si O Si Si O O O Si O O Si O Si O Si O O O O Si O O Si O Si O O O O Si O O Si O O Si Si O O Si Si O Si Si O O O Hf O Hf O Hf Hf Hf Hf Hf O O O O O Hf O O O O O O O Hf O Hf O Hf O Hf O O Hf O Hf O Hf O O O Hf O O O O Hf O O O O O Hf O Hf Hf O O O Hf O Hf O O O O Hf O Hf O O O O O U Nd O U O O O Nd O O O O", "tags": "0111011001111001111101001101100101010000011001100000110001111011000011011112221212222212111212112221222111221211112221221212112112111111222221211111111111111", "positions_angstrom": [[8.967, 6.445, 8.133], [5.747, 7.02, 17.252], [1.159, 3.322, 11.853], [5.019, 6.801, 9.664], [9.405, 0.626, 8.019], [8.286, 5.802, 12.443], [9.185, 5.038, 10.199], [9.169, 3.607, 6.264], [5.308, 5.463, 5.305], [4.738, 3.794, 13.742], [6.417, 1.783, 10.438], [7.637, 7.258, 11.904], [3.625, 7.903, 11.655], [7.286, 8.563, 7.896], [1.901, 3.538, 7.546], [0.754, 0.22, 11.889], [10.246, 9.893, 12.827], [2.013, 4.327, 8.947], [9.635, 10.467, 9.481], [2.894, 9.455, 9.658], [4.008, 9.13, 7.385], [3.599, 4.711, 9.086], [6.119, 5.39, 7.738], [0.86, 5.498, 8.806], [4.658, 10.421, 11.304], [7.35, 1.294, 12.902], [3.455, 10.267, 8.381], [8.26, 3.171, 11.582], [3.353, 9.45, 11.213], [6.698, 5.622, 6.186], [3.082, 10.198, 5.224], [0.528, 0.161, 10.264], [2.336, 0.606, 7.557], [7.7, 1.674, 11.383], [7.866, 4.524, 5.839], [0.741, 1.817, 12.208], [9.377, 0.523, 6.392], [7.292, 7.122, 5.83], [1.704, 3.716, 5.943], [3.676, 7.601, 5.09], [1.979, 0.696, 5.962], [2.223, 10.087, 12.146], [6.004, 7.191, 12.06], [3.804, 6.419, 7.27], [4.608, 0.813, 8.904], [4.002, 3.775, 12.335], [8.603, 0.606, 10.572], [8.884, 2.026, 5.94], [8.414, 7.812, 8.807], [9.402, 3.874, 7.849], [4.685, 5.792, 8.461], [0.396, 0.261, 5.814], [1.504, 3.485, 10.253], [2.414, 3.811, 12.713], [2.661, 4.949, 5.38], [9.754, 5.168, 8.754], [0.123, 4.007, 5.582], [10.456, 4.32, 12.364], [7.812, 1.497, 14.461], [4.268, 5.258, 11.657], [7.87, 7.454, 10.323], [7.172, 8.71, 6.262], [9.016, 4.556, 11.682], [4.152, 2.549, 11.232], [8.358, 9.813, 5.894], [4.127, 9.036, 5.769], [3.829, 6.07, 5.687], [2.122, 2.226, 5.386], [4.68, 6.742, 11.242], [4.902, 1.297, 10.467], [5.762, 9.239, 5.596], [9.566, 8.879, 9.153], [7.973, 8.348, 13.024], [7.324, 2.995, 17.384], [7.406, 1.521, 18.879], [3.911, 9.273, 21.375], [0.409, 5.392, 22.855], [2.158, 1.436, 22.479], [3.891, 8.249, 17.478], [7.406, 4.029, 21.385], [5.7, 5.64, 18.787], [2.159, 6.689, 22.483], [9.149, 5.439, 20.904], [7.411, 7.837, 22.91], [9.147, 0.188, 20.892], [0.409, 7.835, 22.906], [2.132, 7.03, 17.17], [0.408, 4.026, 21.381], [7.422, 6.812, 19.111], [2.183, 9.534, 17.281], [7.44, 9.539, 19.193], [5.662, 8.159, 21.095], [7.313, 4.223, 19.246], [2.158, 5.438, 20.9], [9.308, 9.744, 17.139], [0.498, 8.255, 17.584], [7.406, 2.584, 22.908], [7.408, 9.275, 21.376], [9.155, 2.913, 21.092], [9.112, 5.68, 18.796], [9.158, 8.159, 21.092], [0.408, 9.274, 21.377], [7.403, 0.142, 22.85], [2.247, 1.863, 17.191], [7.398, 8.232, 17.617], [0.452, 6.791, 19.055], [9.154, 1.438, 22.478], [5.657, 2.912, 21.094], [2.154, 0.402, 18.77], [5.66, 5.441, 20.902], [3.946, 9.481, 19.203], [5.666, 9.487, 17.204], [0.572, 3.072, 17.312], [0.064, 8.226, 15.284], [3.91, 0.139, 22.848], [2.16, 2.909, 21.089], [0.409, 2.582, 22.901], [9.223, 0.563, 18.735], [5.656, 0.189, 20.89], [3.909, 7.834, 22.906], [0.478, 1.538, 18.974], [2.159, 8.159, 21.091], [8.386, 4.758, 17.112], [5.66, 6.688, 22.488], [9.243, 7.12, 17.327], [3.93, 2.916, 17.78], [5.657, 1.435, 22.478], [0.382, 4.277, 18.967], [3.901, 1.484, 19.171], [0.401, 0.141, 22.848], [5.671, 0.366, 18.731], [5.55, 1.813, 17.242], [2.18, 5.683, 18.729], [4.059, 7.742, 15.384], [9.234, 2.15, 17.304], [0.406, 9.512, 19.222], [7.406, 5.392, 22.866], [9.158, 6.689, 22.488], [3.906, 2.581, 22.908], [3.909, 4.026, 21.382], [2.156, 0.186, 20.896], [5.45, 4.34, 17.162], [3.909, 5.391, 22.857], [3.943, 4.261, 19.311], [5.11, 9.813, 13.886], [5.864, 8.304, 14.436], [4.168, 5.332, 15.354], [3.919, 6.772, 18.938], [9.274, 9.583, 14.759], [7.383, 0.006, 15.031], [0.188, 4.281, 15.792], [7.811, 8.129, 15.57], [9.161, 5.697, 15.235], [7.412, 2.801, 15.271], [9.435, 1.153, 14.577], [2.564, 4.392, 17.148], [6.18, 6.445, 14.577]]}, "structure_after_r2SCAN": {"cell_angstrom": [10.5, 10.5, 28.0], "elements": "O O Si O O O O Si O O O Si O O O Si O Si Si O O O O O O O Si O Si Si O O O Si O O Si O Si O Si O O O O Si O O Si O Si O O O O Si O O Si O O Si Si O O Si Si O Si Si O O O Hf O Hf O Hf Hf Hf Hf Hf O O O O O Hf O O O O O O O Hf O Hf O Hf O Hf O O Hf O Hf O Hf O O O Hf O O O O Hf O O O O O Hf O Hf Hf O O O Hf O Hf O O O O Hf O Hf O O O O O U Nd O U O O O Nd O O O O", "tags": "0111011001111001111101001101100101010000011001100000110001111011000011011112221212222212111212112221222111221211112221221212112112111111222221211111111111111", "positions_angstrom": [[8.967, 6.445, 8.133], [5.971, 6.292, 17.121], [1.202, 3.199, 11.848], [5.034, 6.764, 9.685], [9.405, 0.626, 8.019], [8.329, 5.644, 12.414], [9.17, 4.875, 10.176], [9.169, 3.607, 6.264], [5.308, 5.463, 5.305], [4.91, 3.561, 13.592], [6.52, 1.739, 10.409], [7.7, 7.096, 11.868], [3.699, 7.892, 11.667], [7.286, 8.563, 7.896], [1.901, 3.538, 7.546], [0.87, 0.111, 11.829], [10.514, 9.563, 12.703], [2.01, 4.316, 8.955], [9.715, 10.415, 9.445], [2.982, 9.428, 9.674], [4.008, 9.13, 7.385], [3.592, 4.715, 9.079], [6.119, 5.39, 7.738], [0.86, 5.498, 8.806], [4.832, 10.373, 11.275], [7.423, 0.933, 12.829], [3.455, 10.267, 8.381], [8.353, 2.991, 11.707], [3.499, 9.444, 11.216], [6.698, 5.622, 6.186], [3.082, 10.198, 5.224], [0.628, 0.088, 10.199], [2.336, 0.606, 7.557], [7.77, 1.518, 11.383], [7.866, 4.524, 5.839], [0.704, 1.704, 12.173], [9.377, 0.523, 6.392], [7.292, 7.122, 5.83], [1.704, 3.716, 5.943], [3.676, 7.601, 5.09], [1.979, 0.696, 5.962], [2.407, 10.193, 12.11], [6.07, 7.061, 12.06], [3.804, 6.419, 7.27], [4.608, 0.813, 8.904], [4.06, 3.677, 12.268], [8.692, 0.494, 10.554], [8.884, 2.026, 5.94], [8.414, 7.812, 8.807], [9.402, 3.874, 7.849], [4.685, 5.792, 8.461], [0.396, 0.261, 5.814], [1.516, 3.442, 10.248], [2.486, 3.617, 12.7], [2.661, 4.949, 5.38], [9.754, 5.168, 8.754], [0.123, 4.007, 5.582], [10.516, 4.231, 12.368], [7.932, 0.964, 14.371], [4.224, 5.222, 11.685], [7.898, 7.384, 10.301], [7.172, 8.71, 6.262], [9.066, 4.402, 11.668], [4.211, 2.523, 11.103], [8.358, 9.813, 5.894], [4.127, 9.036, 5.769], [3.829, 6.07, 5.687], [2.122, 2.226, 5.386], [4.701, 6.688, 11.266], [4.998, 1.26, 10.432], [5.762, 9.239, 5.596], [9.61, 8.836, 9.105], [8.132, 8.191, 12.94], [7.597, 2.321, 17.283], [7.683, 0.794, 18.745], [4.189, 8.499, 21.214], [0.688, 4.618, 22.694], [2.436, 0.663, 22.318], [4.107, 7.563, 17.394], [7.685, 3.255, 21.224], [5.954, 4.904, 18.67], [2.438, 5.915, 22.322], [9.428, 4.665, 20.742], [7.69, 7.063, 22.749], [9.425, -0.586, 20.731], [0.687, 7.061, 22.745], [2.389, 6.339, 17.032], [0.687, 3.252, 21.22], [7.681, 6.076, 18.978], [2.439, 8.851, 17.148], [7.737, 8.809, 18.99], [5.94, 7.385, 20.933], [7.59, 3.488, 19.094], [2.436, 4.664, 20.739], [9.769, 9.168, 16.893], [0.761, 7.577, 17.431], [7.685, 1.81, 22.747], [7.687, 8.501, 21.214], [9.434, 2.139, 20.93], [9.39, 4.982, 18.65], [9.436, 7.385, 20.93], [0.686, 8.5, 21.216], [7.682, -0.632, 22.688], [2.499, 1.167, 17.03], [7.615, 7.474, 17.489], [0.705, 6.094, 18.888], [9.433, 0.664, 22.316], [5.936, 2.138, 20.933], [2.415, -0.276, 18.628], [5.939, 4.667, 20.741], [4.235, 8.773, 19.056], [5.919, 8.776, 17.011], [0.84, 2.4, 17.128], [0.197, 7.517, 14.968], [4.189, -0.635, 22.687], [2.439, 2.135, 20.928], [0.688, 1.808, 22.74], [9.516, -0.129, 18.585], [5.934, -0.585, 20.729], [4.188, 7.06, 22.745], [0.753, 0.85, 18.845], [2.438, 7.385, 20.93], [8.601, 4.138, 16.965], [5.939, 5.914, 22.327], [9.486, 6.472, 17.169], [4.196, 2.206, 17.587], [5.935, 0.661, 22.317], [0.653, 3.573, 18.8], [4.176, 0.771, 18.988], [0.679, -0.632, 22.687], [5.951, -0.334, 18.573], [5.842, 1.11, 17.098], [2.436, 4.96, 18.582], [4.238, 7.218, 15.311], [9.501, 1.496, 17.184], [0.659, 8.795, 19.067], [7.684, 4.618, 22.704], [9.436, 5.915, 22.326], [4.184, 1.807, 22.747], [4.187, 3.252, 21.221], [2.434, -0.588, 20.734], [5.722, 3.648, 17.029], [4.187, 4.617, 22.696], [4.214, 3.51, 19.148], [5.129, 9.415, 13.937], [6.023, 7.972, 14.471], [4.558, 4.871, 15.382], [4.169, 6.04, 18.807], [9.522, 9.033, 14.599], [7.526, -0.522, 14.947], [0.425, 3.653, 15.669], [8.069, 7.605, 15.455], [9.412, 5.119, 15.134], [7.601, 2.277, 15.186], [9.556, 0.602, 14.474], [2.857, 3.718, 16.985], [6.385, 6.095, 14.458]]}, "notes_on_the_results": {"known_limit": "Where our DFT code holds a lanthanide's 4f shell in the core, it uses pslibrary's PAW files with an added f projector. That projector was set by agreement with VASP, so a repeat in VASP isn't wholly independent. "}, "run_times": ["melt and quench of 2 cells with the learned potential PET-MAD, 64 runs (157 atoms): 1,991 to 5,179 s each on 4 vCPUs (AMD EPYC, Intel Xeon).", "r²SCAN relaxation in our DFT code, 126 runs (157 atoms): 367 to 2,082 s each on 16 vCPUs (AMD EPYC, Intel Xeon).", "HSE06 single point in our DFT code, 4 runs (157 atoms): 545 to 947 s each on 16 vCPUs (AMD EPYC)."]}